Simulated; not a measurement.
{"formula": "Mg2FeCuGa4", "space_group": "Amm2", "property": "relaxed structure and formation energy", "method": {"name": "r²SCAN", "program": "dft", "known_error": "On magnetic metals in our tests, it missed measured formation enthalpies by 0.08 eV per atom and volumes by 2% on average. Its competing phases and elements may have used any of our builds. Put on one zero, their energies agreed within 0.13 meV per atom in nine of ten, but about one magnetic run in fifty ended in another state."}, "notes": ["DFT took every step of the relaxation. No distortion of lower symmetry was looked for, except any that an order of spins or orbitals brings, so the crystal may be unstable against one.", "The hull is built from a list of measured and predicted phases of these elements, in the same method. Most of those were relaxed by a learned potential and then loosely by DFT, which in a few left the potential's cell as it was.", "In our tests the cohesive energies of 22 transition metals missed by 0.4 eV per atom on average, and a compound carries its elements' errors in proportion.", "The states at the Fermi level are averaged over about 0.1 eV.", "A label such as Mg1 counts that element's sites, in the structure's order.", "Our list of phases has no other structure of this formula, so none was compared.", "r²SCAN puts the magnetic metals Cr, Fe and Co too low in energy beside many of their compounds, so one that has been made can seem unstable, most of all where that element is among its competing phases. In our tests, the formation energies of CoSb, Co₂P, Zr₂Co, HfCo₂, FeGe, FeSi and Cr₃Si lay about 0.1 to 0.2 eV per atom above measured ones, but those of Pt's alloys with Cr or Fe (CrPt₃, FePt, FePt₃ and Fe₃Pt) lay about as far below.", "r²SCAN can give a metal moments that are too large, or that the real one lacks, and can choose the wrong order."], "caution": "Some of these results are doubtful; see the notes after them.", "structure": {"cell": {"a": 6.749, "b": 4.001, "c": 9.488}, "sites": [["Mg", "2a", 0, 0, 0], ["Mg", "2b", 0.5, 0, 0.1427], ["Fe", "2a", 0, 0, 0.2877], ["Cu", "2b", 0.5, 0, 0.8562], ["Ga", "4c", 0.1957, 0, 0.7044], ["Ga", "4c", 0.3042, 0, 0.4337]], "relaxed_in": "r²SCAN", "before_relaxation": {"source": "a calculated one from the Open Quantum Materials Database", "space_group": "Amm2", "cell": {"a": 7.009, "b": 3.932, "c": 9.385}, "sites": [["Mg", "2a", 0, 0, 0], ["Mg", "2b", 0.5, 0, 0.1309], ["Fe", "2a", 0, 0, 0.2849], ["Cu", "2b", 0.5, 0, 0.8453], ["Ga", "4c", 0.1935, 0, 0.7025], ["Ga", "4c", 0.2994, 0, 0.4213]]}}, "values": {"formation_energy_eV_per_atom": -0.103, "energy_above_hull_meV_per_atom": 70, "cohesive_energy_eV_per_atom": 3.02, "band_gap_eV": 0.0, "states_at_fermi_level_per_eV_per_atom": 0.3, "unenhanced_sommerfeld_coefficient_mJ_per_K2_per_mol_of_atoms": 0.71, "density_g_per_cm3": 5.79, "volume_Å3_per_atom": 16.01, "magnetic_order": "antiferromagnetic", "kind_of_order_is_decided_in_this_method": true, "net_moment_μB_per_formula_unit": 0.0, "dimensions_of_bonding": 3, "is_polar": true, "nearest_neighbours_Å": {"Fe–Ga": 2.48, "Cu–Ga": 2.51, "Mg–Cu": 2.72, "Mg–Fe": 2.73}, "neighbours": {"Mg1": "3 Fe (1 at 2.73 and 2 at 2.84 Å) and 10 Ga (4 at 2.93, 4 at 3.08 and 2 at 3.10 Å)", "Mg2": "3 Cu (1 at 2.72 and 2 at 2.85 Å) and 10 Ga (4 at 2.93, 2 at 3.06 and 4 at 3.11 Å)", "Fe": "6 Ga (2 at 2.48 and 4 at 2.52 Å) and 3 Mg (1 at 2.73 and 2 at 2.84 Å)", "Cu": "6 Ga at 2.51 Å and 3 Mg (1 at 2.72 and 2 at 2.85 Å)", "Ga1": "1 Cu at 2.51 Å, 2 Fe at 2.52 Å, 4 Ga (1 at 2.64, 1 at 2.67 and 2 at 3.05 Å) and 5 Mg (2 at 2.93, 2 at 3.08 and 1 at 3.10 Å)", "Ga2": "1 Fe at 2.48 Å, 2 Cu at 2.51 Å, 4 Ga (1 at 2.64, 1 at 2.67 and 2 at 3.05 Å) and 5 Mg (2 at 2.93, 1 at 3.06 and 2 at 3.11 Å)"}, "shortest_distances_of_other_pairs_Å": {"Mg–Mg": 3.64, "Fe–Cu": 3.98}, "lowest_mixture_of_other_formulas": [{"formula": "MgGa2", "space_group": "P6_3/mmc", "share_of_atoms": 0.312, "formation_energy_eV_per_atom": -0.149, "structure_is_from": "the Materials Project"}, {"formula": "MgFe6Ga6", "space_group": "Immm", "share_of_atoms": 0.271, "formation_energy_eV_per_atom": -0.143, "structure_is_from": "OQMD"}, {"formula": "MgCuGa", "space_group": "Cmcm", "share_of_atoms": 0.25, "formation_energy_eV_per_atom": -0.224, "structure_is_from": "our own calculations"}, {"formula": "MgCuGa2", "space_group": "Cmcm", "share_of_atoms": 0.167, "formation_energy_eV_per_atom": -0.187, "structure_is_by_analogy": true}], "energy_above_that_mixture_meV_per_atom": 70}, "notes_on_the_results": {"notes": ["Started from a learned potential's guess instead, DFT relaxes the crystal into another form, which isn't clearly lower.", "The formation energy is relative to hcp Mg, ferromagnetic bcc Fe, fcc Cu and α-Ga.", "Its electrons could fill whole bands, but these overlap the next by at least 1.52 eV."]}, "run_times": {"relaxation_and_ground_state": ["The learned potential PET-OMat, first guess at the structure, which DFT may not use (8 atoms): 12 s on 4 vCPUs (AMD EPYC).", "r²SCAN single point, 15 runs (8 atoms): from 9 s (72 k-points, spin-polarised) to 42 s (320 k-points, spin-polarised, light settings) on 4 vCPUs (Intel Xeon), summing to 6.0 min.", "r²SCAN single point, 27 runs (spin-polarised): from 15 s (16 atoms, 120 k-points, light settings) to 2.8 min (32 atoms, 80 k-points, light settings) on 16 vCPUs (Intel Xeon), summing to 21 min.", "r²SCAN relaxation, 11 runs (spin-polarised): from 13 s (8 atoms, 120 k-points, 4 steps) to 4.0 min (32 atoms, 72 k-points, 6 steps) on 16 vCPUs (Intel Xeon), summing to 12 min.", "r²SCAN relaxation (16 atoms, 162 k-points, spin-polarised, 5 steps): 6.5 min on 16 vCPUs (Intel Xeon).", "r²SCAN relaxation (16 atoms, 360 k-points, spin-polarised, 4 steps): 2.2 min on 32 vCPUs (AMD EPYC).", "r²SCAN single point (16 atoms, 360 k-points, spin-polarised): 8.3 min on 16 vCPUs (Intel Xeon).", "r²SCAN single point with band energies (16 atoms, 360 k-points, bands at 174 k-points, spin-polarised): 2.4 min on 16 vCPUs (Intel Xeon).", "Together these used 15 vCPU-hours."]}}